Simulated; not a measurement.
{"formula": "Nb6CrRu5", "space_group": "Cmmm", "property": "magnetic ground state among collinear orders", "method": {"name": "r²SCAN", "program": "dft", "known_error": "On metals of V to Ni other than oxides and halides in our tests, it told rightly whether a magnet has a net moment or is an antiferromagnet in 82 of 96, made strong magnets' net moments 14% too large on average, and gave moments to 13 of 22 that have no magnetic order. Its competing phases and elements may have used any of our builds. Put on one zero, their energies agreed within 0.13 meV per atom in nine of ten, but about one magnetic run in fifty ended in another state."}, "notes": ["r²SCAN puts the magnetic metals Cr, Fe and Co too low in energy beside many of their compounds, so one that has been made can seem unstable, most of all where that element is among its competing phases."], "structure": {"cell": {"a": 4.437, "b": 13.393, "c": 6.285}, "sites": [["Nb", "4k", 0, 0, 0.2417], ["Nb", "8n", 0, 0.3395, 0.2461], ["Cr", "2b", 0.5, 0, 0], ["Ru", "2c", 0.5, 0, 0.5], ["Ru", "4i", 0, 0.1715, 0], ["Ru", "4j", 0, 0.1713, 0.5]], "relaxed_in": "r²SCAN", "starting_structure": "a calculated one from the Alexandria database"}, "values": {"magnetic_order": "none", "kind_of_order_is_decided_in_this_method": true, "net_moment_μB_per_formula_unit": 0.0}, "ground_state": {"method": "r²SCAN", "program": "dft", "energy_above_hull_meV_per_atom": 66}, "notes_on_the_results": {"notes": ["No lower state came from starting with parallel or opposed spins. The first, coarse run had moments, which died in the relaxation."]}}